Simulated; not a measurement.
{"formula": "FeTiO3", "space_group": "P1", "property": "relaxed structure and formation energy", "method": {"name": "r²SCAN+U (U = 2.5 eV on Fe and 1.4 eV on Ti)", "program": "dft", "known_error": "On oxides and halides with a U in our tests, it missed measured formation enthalpies by 0.03 eV per atom and volumes by 1% on average."}, "notes": ["A learned potential took the relaxation's first steps, and DFT finished it. No distortion of lower symmetry was looked for, except any that an order of spins or orbitals brings, so the crystal may be unstable against one.", "The hull is built from a list of measured and predicted phases of these elements, in the same method. Most of those were relaxed by a learned potential and then loosely by DFT, which in a few left the potential's cell as it was.", "The energies of the metals with a U, and of O₂, F₂ and Cl₂, each have a shift that is fitted to measured formation enthalpies.", "A label such as Fe1 counts that element's sites, in the structure's order.", "The crystal's structure is within 0.1 Å of space group P-1.", "The formation energy is relative to Fe's fitted energy, Ti's fitted energy and O₂'s fitted energy.", "Its gap is called direct or indirect in the zone of the magnetic cell, which is twice as large as the crystal's primitive cell and folds its bands.", "In our tests on oxides, the gap in r²SCAN with a U missed measured ones by 0.5 eV on average, and was about as often too wide as too narrow.", "r²SCAN+U can choose the wrong magnetic order, or give one to a crystal that really has none.", "With a U, an order of the d orbitals can distort a crystal far more than it really does."], "caution": "Some of these results are doubtful; see the notes after them.", "values": {"formation_energy_eV_per_atom": -2.593, "energy_above_hull_meV_per_atom": 0, "band_gap_eV": 1.99, "gap_is_direct": false, "least_direct_gap_eV": 2.05, "density_g_per_cm3": 4.74, "volume_Å3_per_atom": 10.62, "magnetic_order": "antiferromagnetic", "kind_of_order_is_decided_in_this_method": true, "net_moment_μB_per_formula_unit": 0.0, "dimensions_of_bonding": 3, "is_polar": false, "nearest_neighbours_Å": {"Ti–O": 1.86, "Fe–O": 2.03}, "neighbours": {"Fe1 and Fe2": "6 O at 2.03 to 2.26 Å [FeO₆ octahedron, uneven bonds, angles 75 to 102°]", "Ti1 and Ti2": "6 O at 1.86 to 2.13 Å [TiO₆ octahedron, uneven bonds, angles 79 to 104°]", "O1, O2, O3, O4 and O5": "2 Ti at 1.86 to 2.13 Å and 2 Fe at 2.03 to 2.26 Å", "O6": "2 Ti at 1.87 and 2.11 Å and 2 Fe at 2.13 and 2.15 Å"}, "shortest_distances_of_other_pairs_Å": {"Fe–Ti": 2.95, "Fe–Fe": 2.99, "Ti–Ti": 2.99}, "lowest_mixture_of_other_formulas": [{"formula": "FeTi2O5", "space_group": "Cmcm", "share_of_atoms": 0.533, "formation_energy_eV_per_atom": -2.857, "structure_is_from": "the Materials Project"}, {"formula": "Fe2TiO4", "space_group": "P4_3", "share_of_atoms": 0.467, "formation_energy_eV_per_atom": -2.259, "structure_is_by_analogy": true}], "energy_above_that_mixture_meV_per_atom": -15}, "measured": ["Measured at an unlisted temperature, in space group R-3: a = 5.088 Å and c = 14.091 Å (Yamanaka et al., Physics and Chemistry of Minerals, 2007; COD 9010912). The relaxed volume is 0.8% larger. The relaxed crystal is less symmetric than the measured one: its cell's shape differs by strains of up to 1.3%, and its atoms are displaced by up to 0.05 Å.", "The measured enthalpy of formation is −2.565 eV per atom, at room temperature, taken here to be of the form with space group R-3 (quoted by Friedrich et al., arXiv:1811.08952, 2018).", "The measured magnetic order is antiferromagnetic, in ferromagnetic planes stacked antiferromagnetically along c, at low temperature (quoted by Iida et al., Scientific Reports, 2022).", "The measured Néel temperature is 58 K (quoted by Iida et al., Scientific Reports, 2022).", "The measured bulk modulus is 177 GPa, with its pressure derivative assumed to be 4, at room temperature, by x-ray diffraction under pressure, on a single crystal (Wechsler and Prewitt, American Mineralogist, 1984).", "The measured hardness is 6.86 GPa, a mean Vickers hardness, under 0.98 N, by microindentation, on polished sections of the mineral (Young, thesis, 1961).", "The measured heat capacity is 20.05 J/(K·mol of atoms), at 298 K, by adiabatic calorimetry (Anovitz et al., 1985).", "The measured standard entropy is 21.78 J/(K·mol of atoms), at 298 K, by adiabatic calorimetry (Anovitz et al., 1985).", "The measured hyperfine field of its Fe atoms is 4.3 ± 0.3 T, at 5 K, by Mössbauer spectroscopy (quoted by Van Alboom and De Grave, American Mineralogist, 2016).", "The measured isomer shift of its Fe atoms is 1.058 mm/s, against α-iron, at room temperature, by Mössbauer spectroscopy, on a powder (Anovitz et al., 1985).", "The measured quadrupole splitting of its Fe atoms is 0.637 mm/s, at room temperature, by Mössbauer spectroscopy, on a powder (Anovitz et al., 1985).", "A measured enthalpy of formation is usually for about 298 K, and from the elements in their standard states. It includes zero-point motion and the heat that the compound and its elements take up from 0 K, which a calculated formation energy leaves out.", "A measured gap includes the effects of vibrations and of spin–orbit coupling, which usually narrow it, and an optical one is lower again by the exciton's binding. Where the gap is indirect, a value that isn't said to be direct or indirect may be the lowest direct gap.", "A real order can be non-collinear, or repeat over a longer distance than any of the few arrangements that are calculated.", "Measured on FeTiO3 (ilmenite, R-3): density 4.75 g/cm³.", "Measured on FeTiO3 (R-3): density 4.72 g/cm³.", "Measured on FeTiO3 (ilmenite, R-3): density 4.7 g/cm³ (specific gravity).", "Measured on FeTiO3 (ilmenite, R-3): formation enthalpy -2.502 eV/atom.", "Measured on FeTiO3 (ilmenite, R-3): formation enthalpy -1231.9 kJ/mol (298.15 K).", "Measured on FeTiO3 (ilmenite, R-3): formation enthalpy -1231.9 kJ/mol, or -2.5537 eV/atom (298 K, internally consistent dataset, optimised value).", "Measured on TiFeO3 (R-3): volume 10.53 Å³/atom (diffraction)."], "structure": {"cell": {"a": 5.078, "b": 5.108, "c": 5.515, "alpha": 116.76, "beta": 90.01, "gamma": 119.75}, "sites": [["Fe", "1a", 0, 0, 0], ["Fe", "1a", 0.2949, 0.5789, 0.8706], ["Ti", "1a", 0.501, 0.9979, 0.497], ["Ti", "1a", 0.7912, 0.5811, 0.374], ["O", "1a", 0.0818, 0.7764, 0.1919], ["O", "1a", 0.2027, 0.8017, 0.6663], ["O", "1a", 0.426, 0.5145, 0.2059], ["O", "1a", 0.585, 0.4562, 0.6677], ["O", "1a", 0.6946, 0.1242, 0.2058], ["O", "1a", 0.8633, 0.0686, 0.6753]], "relaxed_in": "r²SCAN+U (U = 2.5 eV on Fe and 1.4 eV on Ti)", "before_relaxation": {"source": "a measured one from the Crystallography Open Database", "space_group": "R-3", "cell": {"a": 5.088, "c": 14.091}, "sites": [["Fe", "6c", 0, 0, 0.1446], ["Ti", "6c", 0, 0, 0.3536], ["O", "18f", 0.0162, 0.373, 0.9217]]}}, "notes_on_the_results": {"notes": ["One compound that might be among its lowest competing phases, Fe₁₅Ti₁₃O₄₂ (from the Materials Project, space group P1, with 70 atoms in its primitive cell), went uncalculated, so the energy above the hull may be too low.", "The crystal's relaxation began in space group R-3 with 10 atoms in the primitive cell, and didn't keep that symmetry.", "Another structure of this formula, a measured one (COD 9006335) in space group R3c, lies 32 meV per atom above the crystal.", "Occupations of the d shells' natural orbitals, out of 1 for each spin, with U = 2.5 eV on Fe and 1.4 eV on Ti: Fe1, majority 1.00 × 2, 0.99 × 3 and minority 0.97, 0.12, 0.08, 0.04 × 2; Fe2, majority 1.00 × 2, 0.99 × 3 and minority 0.97, 0.12, 0.08, 0.04 × 2; Ti2, 0.29 × 2, 0.18, 0.17, 0.16 in both spins; Ti1, 0.29 × 2, 0.18 × 2, 0.16 in both spins.", "The electrons with a U may settle in several states, and this is the lowest that a search found in this cell. The orbitals with a U have less symmetry than the starting structure, and the atoms were free to follow."]}, "run_times": {"relaxation_and_ground_state": ["r²SCAN+U single point, 15 runs: from 16 s to 5.9 min (both of those: 10 atoms, 98 k-points, spin-polarised) on 4 vCPUs, summing to 35 min.", "r²SCAN+U single point, 14 runs (20 atoms, 40 k-points, spin-polarised, light settings): 41 s to 3.7 min each on 16 vCPUs (Intel Xeon), summing to 25 min.", "r²SCAN+U search for the lowest filling of the orbitals, 3 runs (spin-polarised, light settings): from 2.2 min (10 atoms, 25 k-points) to 6.2 min (10 atoms, 3×3×3 k-mesh) on 4 vCPUs (Intel Xeon), summing to 11 min.", "r²SCAN+U relaxation, 6 runs (spin-polarised): from 1.9 min (10 atoms, 100 k-points, 10 steps) to 12 min (10 atoms, 432 k-points, 2 steps) on 16 vCPUs (Intel Xeon), summing to 33 min.", "r²SCAN+U single point with band energies, 2 runs (20 atoms, 192 k-points, spin-polarised): 2.1 min (bands at 134 k-points) and 2.2 min (bands at 44 k-points) on 16 vCPUs (Intel Xeon).", "Together these used 20 vCPU-hours."]}}